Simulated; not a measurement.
{"formula": "CrV2O6", "space_group": "P4_2/mnm", "property": "magnetic ground state among collinear orders", "method": {"name": "r²SCAN+U (U = 1 eV on Cr and 1 eV on V)", "program": "dft", "known_error": "On oxides and halides with a U in our tests, it told rightly whether a magnet has a net moment or is an antiferromagnet in 158 of 184, missed measured ordered moments by 0.3 μB on average, and gave an order to 10 of 11 that really have none. Its competing phases and elements may have used any of our builds. Put on one zero, their energies agreed within 0.13 meV per atom in nine of ten, but about one magnetic run in fifty ended in another state."}, "notes": ["The moments are spins alone, and a site's is that within a sphere whose radius is about 0.4 of its atom's shortest bond.", "A label such as O1 counts that element's sites, in the structure's order.", "The polarisation is averaged over about 0.1 eV."], "caution": "Some of these results are doubtful; see the notes after them.", "values": {"magnetic_order": "ferromagnetic", "kind_of_order_is_decided_in_this_method": true, "net_moment_μB_per_formula_unit": 4.0, "magnetisation_T": 0.53, "site_moments_μB": {"Cr": 2.3, "V": 0.64, "O1": -0.1, "O2": -0.06}, "spin_polarisation_at_fermi_level_percent": 100, "whole_band_gap_of_the_insulating_spin_eV": 2.14, "list_of_orders": [{"order": "parallel spins", "energy_meV_per_magnetic_atom": 0}, {"order": "spins opposed in none of the Cr–V pairs at 2.84 Å, none of the V–V pairs at 2.91 Å, 1/4 at 3.49 Å, 1/4 of the Cr–V pairs at 3.52 Å and half of the Cr–Cr pairs at 4.53 Å", "energy_meV_per_magnetic_atom": 22}, {"order": "spins opposed in none of the Cr–V pairs at 2.84 Å, none of the V–V pairs at 2.91 Å, half at 3.49 Å, half of the Cr–V pairs at 3.52 Å and half of the Cr–Cr pairs at 4.53 Å", "energy_meV_per_magnetic_atom": 37}, {"order": "spins opposed in all of the Cr–V pairs at 2.84 Å, none of the V–V pairs at 2.91 Å, all at 3.49 Å, none of the Cr–V pairs at 3.52 Å and none of the Cr–Cr pairs at 4.53 Å (0.5 μB on V)", "energy_meV_per_magnetic_atom": 41}, {"order": "Cr opposed to V (spins opposed in all of the Cr–V pairs at 2.84 Å, none of the V–V pairs at 2.91 Å, none at 3.49 Å, all of the Cr–V pairs at 3.52 Å and none of the Cr–Cr pairs at 4.53 Å) (0.4 μB on V)", "energy_meV_per_magnetic_atom": 77}]}, "structure": {"cell": {"a": 4.527, "c": 8.586}, "sites": [["Cr", "2a", 0, 0, 0], ["V", "4e", 0, 0, 0.3307], ["O", "4f", 0.308, 0.308, 0], ["O", "8j", 0.3015, 0.3015, 0.3263]], "relaxed_in": "r²SCAN+U (U = 1 eV on Cr and 1 eV on V)", "starting_structure": "a guess, made by putting other elements into another crystal's structure, and relaxing or resizing it with learned potentials"}, "ground_state": {"method": "r²SCAN+U", "program": "dft", "energy_above_hull_meV_per_atom": 43}, "notes_on_the_results": {"notes": ["By their coarse meshes of k-points, the list's energies can be several meV off.", "Another structure of this formula, one built by analogy with a form of CrTa₂O₆, in space group Pc, lies 13 meV per atom below the crystal.", "This is the lowest state found from 15 collinear starts. The list's distances and energies, per Cr or V atom, are from rougher runs with fewer k-points, on the structure relaxed from parallel spins. With the two compared states relaxed and with the full k-points, the best other state of short period (spins opposed in none of the Cr–V pairs at 2.84 Å, all of V–V at 2.91 Å, half at 3.49 Å, half of Cr–V at 3.52 Å and half of Cr–Cr at 4.53 Å) lies 34 meV per Cr or V atom higher. An order that turns over less often, as with two layers up and two down, or unevenly, as with one spin in four, lies closer to parallel spins, at +17.4 meV per Cr or V atom with the full k-points, but isn't counted as the best other state. At least one more order whose period is longer than the shortest in its direction lies closer too, and isn't counted either. The list leaves out further states, from +50 up.", "The best other state, which lay at +67 meV per Cr or V atom in the rougher runs, has relaxed into a structure that differs from the ground state's by a strain of up to 0.8% and shifts of up to 0.16 Å. A start with parallel spins that is relaxed from there reaches no clearly lower form.", "The electrons with a U may settle in several states, and this is the lowest that a search found in this cell.", "It is a half-metal, with its gap in the minority spin.", "The crystal comes out as a metal with its U, which suits insulators: a U favours moments, and an order of charges or orbitals that would open a gap can be missed."]}}